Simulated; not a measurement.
{"formula": "V2NiRu", "space_group": "P4/mmm", "property": "Bader charges", "method": {"name": "r²SCAN, with Bader's analysis of the density", "program": "our DFT code", "known_error": "In our tests on over 100 crystals, our DFT code's and VASP's mean charges of an element differed by 0.01 e in the median, and by about 0.3 e at most, in perchlorates, where our DFT code's match a calculation with all the electrons."}, "notes": ["A Bader charge is not an oxidation state: in a salt it's usually smaller, and in an alloy it also counts how the atoms share the space.", "Our own script averages the atoms' charges, and gives any maximum of the density on a bond between two like atoms of a non-metal or metalloid to those atoms.", "Electrons between the atoms, as in an electride, count as an atom's unless the density has a maximum there."], "caution": "The crystal's structure or ground state is in some doubt; see the notes after the results.", "structure": {"cell": {"a": 3.786, "c": 3.512}, "sites": [["V", "2e", 0, 0.5, 0.5], ["Ni", "1a", 0, 0, 0], ["Ru", "1c", 0.5, 0.5, 0]], "relaxed_in": "r²SCAN", "starting_structure": "a calculated one from the Alexandria database"}, "values": {"mean_charges_e": {"V": 0.95, "Ni": -0.78, "Ru": -1.12}, "mean_basin_volumes_Å3": {"V": 9.9, "Ni": 13.2, "Ru": 17.3}}, "ground_state": {"method": "r²SCAN", "program": "our DFT code", "energy_above_hull_meV_per_atom": 107, "magnetic_order": "antiferromagnetic"}, "notes_on_the_results": {"notes": ["The remaining notes are on the crystal's structure and ground state.", "DFT often gives a metal weak moments that the real one lacks, so this one's may not be real."]}, "run_times": {"this_property": ["Our DFT code, r²SCAN single point with Bader charges (16 atoms, 1,078 k-points, spin-polarised): 1.9 min on 16 vCPUs (Intel Xeon)."]}}